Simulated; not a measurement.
{"formula": "Sr2Pd3Ga4Ge", "space_group": "P-4m2", "property": "optical response and colour of a metal", "method": {"name": "r²SCAN", "program": "dft", "known_error": "In our tests on 21 metals, its reflectance near 633 nm missed the measured one by 4 percentage points in the median, but by 19 to 28 in copper, TiN and AuAl₂, and in an earlier test by 38 in VN."}, "notes": ["The spectrum is that of independent particles, without local fields or spin–orbit coupling. The free electrons' damping isn't calculated, but taken as 0.1 eV. The transitions between bands are smeared by 0.1 eV, and their lifetimes, which would smooth peaks and dips, are left out.", "A reflectance is a flat surface's at normal incidence, and the colour is that of its mirror reflection in daylight. They and ε are means over polarisations. The film is free-standing and has that mean ε, and the sunlight is AM1.5G. The sphere is far smaller than the wavelength, and a value for a range is a mean over photon energy.", "The lowest plasmon is taken as the first energy at which ε₁ rises through zero with an ε₂ under 2, or under 5 if that zero is sharp. The strongest peak of energy loss can lie far higher. Over 8 eV ε₁ often grazes zero, so the plasmon can be many eV wide, and another zero could have counted. Its energy hasn't been tested against measurement."], "values": {"unscreened_plasma_energy_of_free_electrons_eV": 4.49, "least_unscreened_plasma_energy_over_polarisations_eV": 2.24, "polarisation_of_plasmon_and_onset": "across c", "lowest_plasmon_eV": 12.55, "interband_onset_eV": null, "reflectance_percent": {"450 nm": 55, "550 nm": 69, "633 nm": 68, "650 nm": 68}, "permittivity_at_633_nm": {"ε1": -12, "ε2": 17}, "interband_ε2": {"0.5 eV": 77, "0.75 eV": 53, "1 eV": 40, "1.25 eV": 27, "1.5 eV": 23, "2 eV": 16, "3 eV": 6.5, "5 eV": 5.0}, "plasmonic_quality_−ε1/ε2_at_633_nm": 0.7, "colour_CIELAB": {"L*": 86, "a*": -4, "b*": 11, "C*": 12}, "sunlight_absorbed_by_an_opaque_piece_percent": 32, "daylight_through_a_10_nm_film_percent": 31, "width_of_hyperbolic_range_eV": 0.0, "absorption_of_a_small_sphere_in_water_um2_per_um3": {"400 to 700 nm": 26, "700 to 1350 nm": 4.5}, "mean_interband_ε2_from_800_to_2500_nm": 41}, "structure": {"cell": {"a": 4.352, "c": 10.636}, "sites": [["Sr", "2g", 0, 0.5, 0.2497], ["Pd", "1a", 0, 0, 0], ["Pd", "2g", 0, 0.5, 0.6252], ["Ga", "1c", 0.5, 0.5, 0.5], ["Ga", "1d", 0, 0, 0.5], ["Ga", "2g", 0, 0.5, 0.8642], ["Ge", "1b", 0.5, 0.5, 0]], "relaxed_in": "r²SCAN", "starting_structure": "a calculated one from the Alexandria database"}, "ground_state": {"method": "r²SCAN", "program": "dft", "energy_above_hull_meV_per_atom": 53, "magnetic_order": "none"}, "notes_on_the_results": {"notes": ["The free electrons' plasma energy is 4.49 eV (5.3 across c and 2.2 along c). The plasmon is given for light polarised across c, where the crystal conducts best. That polarisation's ε₁ first rises through zero at 6.16 eV, but with an ε₂ of 4.2 that is too damped to count as a plasmon. With such a loss a zero counts only if its width is under a fifth of its energy, and this one's width is 3.79 eV. The lowest zero that is sharp, or has little loss, is the plasmon at 12.55 eV.", "For light polarised across c, the ε₂ of the transitions between bands is already over 1 at 0.3 eV, the lowest energy that is looked at, so no onset is given. A clear window, in which it stays under 1 just above the plasmon, is looked for only where the plasmon lies under 5 eV.", "The absorption of a small sphere of it in water has no strong, clear peak between 0.5 and 5 eV, but rises to 85 μm² per μm³ by 5 eV. The sphere's plasmon needs ε₁ near −3.5 and a small ε₂.", "From 3.06 eV to 3.87 eV, ε₁ is negative for one polarisation and positive for another, and that is the widest of several such stretches. But to count as hyperbolic it has to be larger in size than ε₂ in both, and no such range is 0.05 eV wide. Within that stretch it comes nearest at 3.64 eV, where ε is −2.4 + 6.6i across c and 1.1 + 7.9i along c."]}, "run_times": {"this_property": ["r²SCAN single point with independent-particle optics (10 atoms, 294 k-points, 147-point k-mesh for the optics, 157 bands, k·p interpolation between the k-points): 2.0 min on 4 vCPUs (AMD EPYC)."]}}